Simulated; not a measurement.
{"formula": "Sm2Cr2C3", "space_group": "C2/m", "property": "magnetic ordering temperature, exchange couplings and magnons", "method": {"name": "r²SCAN linear response, with a classical Monte Carlo", "program": "Our DFT code and UppASD 6.0.2"}, "notes": ["The spins are turned slightly, with all the electrons free to relax, and the energy is mapped on E = −Σ J e·e over pairs of unit vectors, so a positive J favours parallel spins.", "The model leaves out anisotropy, which can hold a collinear order against a small gain.", "The Curie–Weiss temperature is much rougher than an ordering temperature, and can have the wrong sign where couplings compete.", "A coupling's neighbours are the number of such pairs that an atom of its first site has, on average.", "The remaining notes are on the crystal's structure and ground state.", "Sm is calculated as trivalent, with its 4f electrons held in the core, so their moment and levels are left out. Its PAW file is pslibrary's, regenerated with an added f projector that was set by agreement with VASP.", "r²SCAN puts the magnetic metals Cr, Fe and Co too low in energy beside many of their compounds, so one that has been made can seem unstable, most of all where that element is among its competing phases.", "r²SCAN can give a metal moments that are too large, or that the real one lacks, and can choose the wrong order."], "caution": "Some of these results are doubtful; see the notes after them.", "values": {"neel_temperature_without_4f_moments_K": null, "mean_field_temperature_without_4f_moments_K": null, "curie_weiss_temperature_without_4f_moments_K": 363, "model_keeps_the_order": false, "magnon_bandwidth_meV": null, "mean_spins_with_what_they_induce_μB": {"Cr": 0.84}, "chief_couplings": [{"pair": "Cr–Cr", "distance_Å": 2.63, "neighbours": 2, "spins": "opposed", "J_meV": 5.3}, {"pair": "Cr–Cr", "distance_Å": 3.48, "neighbours": 2, "spins": "parallel", "J_meV": 17.9}, {"pair": "Cr–Cr", "distance_Å": 3.77, "neighbours": 1, "spins": "parallel", "J_meV": 38.4}, {"pair": "Cr–Cr", "distance_Å": 4.82, "neighbours": 1, "spins": "opposed", "J_meV": 9.8}, {"pair": "Cr–Cr", "distance_Å": 5.12, "neighbours": 2, "spins": "parallel", "J_meV": -6.1}, {"pair": "Cr–Cr", "distance_Å": 6.84, "neighbours": 4, "spins": "parallel", "J_meV": 3.6}, {"pair": "Cr–Cr", "distance_Å": 6.84, "neighbours": 2, "spins": "parallel", "J_meV": 0.6}]}, "structure": {"cell": {"a": 10.396, "b": 3.475, "c": 5.672, "beta": 105.15}, "sites": [["Sm", "4i", 0.3973, 0, 0.6812], ["Cr", "4i", 0.1578, 0, 0.896], ["C", "2a", 0, 0, 0], ["C", "4i", 0.2929, 0, 0.2177]], "relaxed_in": "r²SCAN", "starting_structure": "a calculated one from the Materials Project"}, "ground_state": {"method": "r²SCAN", "program": "our DFT code", "energy_above_hull_meV_per_atom": 10, "magnetic_order_without_4f_moments": "antiferromagnetic"}, "notes_on_the_results": {"notes": ["With all its spins parallel, the crystal lies 12 meV per spin above this order in r²SCAN, which is far more than in the model. So its spins don't follow the model, and none of these values can be relied on.", "In this calculation it is a metal. The 4f spins of Sm are left out, since those electrons are held in the core. So these results are for the other spins alone. In the real crystal the 4f spins couple to those, which can change the order, its temperature and its magnons, most where the other spins' own couplings are weak.", "All of one atom's couplings add up to: Cr +61.5 meV. In such a sum each counts as positive where it favours this order. The model fades them out between 12 and 24 Å, and each sum is of the faded ones, though the chief couplings are given whole. In the model, parallel spins lie 16 meV per spin below this order, with the structure held.", "Cooled in UppASD, the model ends in a spiral or canted state, 16 meV per spin below this order. That gain is 34.6% of the cooled state's energy. In that state the Cr–Cr pairs at 2.63 Å that are opposed in this order have a mean cosine of +0.93, and the Cr–Cr pairs at 4.82 Å that are opposed in this order have a mean cosine of +0.93.", "In a classical Monte Carlo (UppASD) the cooled state orders at 224 K, against 364 K in mean field. Since that state isn't the collinear order that was calculated, neither of its temperatures is given as a value. Couplings from small turns may not hold so far from the calculated order, so they suggest only that turning some spins would lower it. Moments this small change their size as they turn, which the model leaves out, so the temperatures may be wrong by a factor of two or more.", "The response is on a k-mesh of 450 points, with a smearing of 0.1 eV.", "A metal's distant couplings converge slowly. In our test on 142 metals of up to 16 atoms, by the force theorem, a k-mesh 1.5 times as fine, with the couplings faded out by 36 Å, changed the mean-field temperature by a median 1%. It changed those stiffnesses and magnon speeds that we would give as values by a median 3%, and one in ten by over 14%, and it reversed the order's stability against small turns in 9 of the metals."]}, "run_times": {"this_property": ["Our DFT code, r²SCAN single point (14 atoms, 80 k-points, spin-polarised, light settings): 14 s on 4 vCPUs (AMD EPYC).", "Our DFT code, r²SCAN single point with exchange couplings (14 atoms, 450 k-points, spin-polarised): 14 min on 16 vCPUs (Intel Xeon).", "UppASD, classical Heisenberg Monte Carlo temperature scan with the model's ground state (4 spins and 2,334 couplings per cell, supercells of some thousands of spins): 11 min on 4 vCPUs (AMD EPYC).", "Together these used 4.5 vCPU-hours."]}}